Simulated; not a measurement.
{"material": "amorphous Ge₂₆As₁₅Se₅₉", "nominal_atomic_percent": {"As": 15.0, "Ge": 26.0, "Se": 59.0}, "how_its_cells_were_made": "A learned potential (a NEP) cooled 6 melts of about 100 atoms (starting temperature 1200 K) at 0.7 K/ps, under 0.3 GPa, and another, PET-MAD, annealed them. VASP, in r²SCAN+rVV10 without spin, then relaxed each glass's atoms and volume at 0 K. The melts were cooled under a load, which was chosen to bring six trial glasses near their measured densities. So fast a quench leaves more disorder than a real glass has, and the composition may really crystallise or unmix.", "cells": 6, "density": {"method": "The volume that VASP's r²SCAN+rVV10 gave after the learned potential's quench.", "known_error": "It was about 4% under the measured density in 32 chalcogenide glasses and films.", "g_per_cm3": 4.29}, "thermal_conductivity": {"method": "Calculated by the harmonic theory of Allen and Feldman, in r²SCAN+rVV10 without spin, by our plane-wave PAW DFT code. That relaxed each cell's atoms again at its volume, to 0.003 eV/Å, and found its force constants by perturbation theory, at 300 eV and Γ. They were interpolated to 4×4×4 wavevectors, with the long-ranged forces of the Born charges. Those forces are left out in cell 3, where the filled and empty levels at that k-point, which may be a defect's, lie within 0.5 eV, and the levels there are smeared by 0.05 eV. A mode's diffusivity sums its couplings to the others by the heat flux, and we gave that sum's delta function a Gaussian's standard deviation of 0.4 to 0.43 meV, which is four spacings of the lower half of the modes. The modes have Bose–Einstein statistics, and the structure is frozen at every temperature. Anharmonicity, the long free paths of sound waves, any electrons' heat and a film's interfaces are left out.", "known_error": "It usually reads low, and it failed its check on changes. For about 35 chalcogenide glasses and films at room temperature, it gave a median of about 0.75 of the measured value, and 0.6 to 1.15 for eight in ten. Most bulk selenides read about 0.7, as did Ge₂Sb₂Te₅, the best-measured film, while one laboratory's films and two Te-rich glasses mostly read high. It followed the changes among bulk Ge–Ga–Se glasses, but among like tellurides it did worse than assuming none. Other temperatures are unchecked, and many such glasses soften or crystallise below 600 K.", "numerical_tests": "In tests on about ten chalcogenide cells, another k-point moved the value at 300 K by up to 4%, and the recommended 500 eV by about 1% at most. Leaving out the Born charges' forces lowered it by 2 to 6%. VASP's force constants, with our own sum, gave 7% more in one cell. Twice the atoms moved GeSe₂'s by −1 ± 3%.", "at_300_k_w_per_m_k": 0.151, "its_standard_error_over_the_cells": 0.004, "by_cell_at_300_k_w_per_m_k": {"1": 0.165, "2": 0.157, "3": 0.135, "4": 0.155, "5": 0.15, "6": 0.147}, "thermal_diffusivity_at_300_k_mm2_per_s": 0.115, "by_temperature_w_per_m_k": {"100 K": 0.134, "150 K": 0.144, "200 K": 0.148, "250 K": 0.15, "300 K": 0.151, "400 K": 0.153, "500 K": 0.153, "600 K": 0.154}}, "minimum_thermal_conductivity": {"method": "Cahill and Pohl's formula, for comparison, with the speeds of sound from Voigt's averages of VASP's r²SCAN+rVV10 elastic constants. For those a learned potential proposed how the ions follow a strain.", "known_error": "It reads high. For about 35 chalcogenides, the value at 300 K was a median 1.3 times the measured one, and 1.1 to 2.1 for eight in ten. Such cells' Young's moduli average about 14% under the measured ones, so the speeds are probably a little low.", "longitudinal_and_transverse_speeds_km_per_s": [2.29, 1.25], "at_300_k_w_per_m_k": 0.27, "at_high_temperature_w_per_m_k": 0.28}, "thermodynamics": {"method": "Our harmonic sums over the same r²SCAN+rVV10 modes of our DFT code, at constant volume.", "known_error": "They weren't checked against measurements. They leave out anharmonicity, expansion, the glass transition and the configurational entropy.", "heat_capacity_j_per_g_k": {"100 K": 0.218, "150 K": 0.264, "200 K": 0.287, "250 K": 0.299, "300 K": 0.307, "400 K": 0.314, "500 K": 0.318, "600 K": 0.32}, "vibrational_entropy_at_300_k_j_per_k_and_mole_of_atoms": 39.9, "zero_point_energy_mev_per_atom": 28.2}, "vibrations": {"method": "Our sums over the same harmonic r²SCAN+rVV10 modes and Allen–Feldman diffusivities of our DFT code, with the cells pooled. A participation ratio is 1 where all atoms share a mode's energy equally.", "known_error": "They weren't checked against measurements. In four cells of various glasses, VASP's wavenumbers agreed within about 5 cm⁻¹ (root mean square). So small a cell describes the lowest band poorly, and overstates a localised mode's participation ratio.", "columns": ["per cent of the modes", "their mean diffusivity in mm²/s", "per cent of the conductivity at 300 K", "their mean participation ratio at Γ", "per cent of the infrared intensity at Γ, by the Born charges of cells 1, 2, 4, 5 and 6"], "by_wavenumber_per_cm": {"0 to 20": [2.4, 0.471, 10.5, 0.39, 0.0], "20 to 40": [7.8, 0.296, 21.3, 0.47, 0.5], "40 to 60": [9.5, 0.223, 19.5, 0.46, 0.9], "60 to 80": [10.6, 0.169, 16.3, 0.45, 1.7], "80 to 100": [10.1, 0.126, 11.6, 0.44, 2.6], "100 to 120": [8.0, 0.097, 7.0, 0.4, 2.7], "120 to 140": [5.2, 0.06, 2.8, 0.28, 1.7], "140 to 160": [2.5, 0.025, 0.6, 0.17, 2.1], "160 to 180": [2.0, 0.012, 0.2, 0.09, 2.4], "180 to 200": [5.1, 0.023, 1.0, 0.14, 8.6], "200 to 220": [5.8, 0.021, 1.1, 0.13, 9.4], "220 to 240": [6.1, 0.023, 1.1, 0.12, 16.6], "240 to 260": [6.7, 0.038, 2.1, 0.17, 19.1], "260 to 280": [7.0, 0.042, 2.3, 0.19, 14.1], "280 to 300": [6.2, 0.034, 1.7, 0.16, 9.8], "300 to 320": [4.2, 0.025, 0.8, 0.13, 6.4], "320 to 340": [0.7, 0.01, 0.1, 0.06, 1.0], "340 to 360": [0.1, 0.001, 0.0, 0.02, 0.2]}}, "dielectric_response": {"method": "Perturbation theory in r²SCAN+rVV10 by our DFT code, on one shifted k-point, with the ions' part from the harmonic modes at Γ. One soft mode can dominate that part in a cell, so these are medians over cells 1, 2, 4, 5 and 6.", "known_error": "These weren't checked against measurements, and defect levels in a quenched cell's gap can inflate them. In 99 chalcogenide cells the electronic constant was a median 6% above that of a method in VASP, and the static one 9%. In cell 6, the program warned that the k-points may be too few for this response.", "electronic_dielectric_constant": 7.39, "static_dielectric_constant": 10.4, "mean_born_charges_e": {"As": 1.04, "Ge": 2.34, "Se": -1.29}}, "run_times": ["r²SCAN+rVV10 relaxation, perturbation theory with a field and Allen–Feldman sums in our DFT code, 5 runs (96 to 104 atoms): 848 to 1,384 s each on 16 vCPUs (AMD EPYC).", "r²SCAN+rVV10 relaxation, perturbation theory and Allen–Feldman sums in our DFT code (96 atoms): 944 s on 16 vCPUs (AMD EPYC)."]}